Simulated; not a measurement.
{"formula": "Ba2Zn3Sn", "space_group": "Fmmm", "property": "relaxed structure and formation energy", "method": {"name": "r²SCAN", "program": "dft", "known_error": "On alloys and other crystals with few anions or none in our tests, it missed measured formation enthalpies by 0.05 eV per atom and volumes by 1.5% on average. Its competing phases and elements may have used any of our builds. Put on one zero, their energies agreed within 0.13 meV per atom in nine of ten, but about one magnetic run in fifty ended in another state."}, "notes": ["A learned potential took the relaxation's first steps, and DFT finished it. No distortion of lower symmetry was looked for, except any that an order of spins or orbitals brings, so the crystal may be unstable against one.", "The values with spin–orbit coupling rest on a further run, with no atom moved. All the others leave it out.", "The hull is built from a list of measured and predicted phases of these elements, in the same method. Most of those were relaxed by a learned potential and then loosely by DFT, which in a few left the potential's cell as it was.", "The states at the Fermi level are averaged over about 0.1 eV.", "A label such as Ba1 counts that element's sites, in the structure's order.", "The formation energy is relative to bcc Ba, hcp Zn and grey Sn.", "Our list of phases has no other structure of this formula, so none was compared.", "r²SCAN puts grey tin, the reference for Sn, about 0.1 eV per atom too far below white tin, the metal (against the real difference in Mehl et al., arXiv:2010.07168). So a metal's formation energy can be about 0.1 eV too high for each Sn atom, as our fit to measured intermetallics also finds, with a wide scatter. That changes its energy above the hull only where elemental Sn is a competing phase."], "structure": {"cell": {"a": 9.39, "b": 9.635, "c": 16.016}, "sites": [["Ba", "8f", 0.25, 0.25, 0.25], ["Ba", "8h", 0, 0.2328, 0], ["Zn", "8i", 0, 0, 0.1653], ["Zn", "16n", 0.2487, 0, 0.0808], ["Sn", "8i", 0, 0, 0.3359]], "relaxed_in": "r²SCAN", "before_relaxation": {"source": "a calculated one from the Alexandria database", "space_group": "Fmmm", "cell": {"a": 9.477, "b": 9.618, "c": 16.244}, "sites": [["Ba", "8f", 0.25, 0.25, 0.25], ["Ba", "8h", 0, 0.233, 0], ["Zn", "8i", 0, 0, 0.1654], ["Zn", "16n", 0.2491, 0, 0.0808], ["Sn", "8i", 0, 0, 0.3358]]}}, "values": {"formation_energy_eV_per_atom": -0.394, "energy_above_hull_meV_per_atom": 87, "cohesive_energy_eV_per_atom": 2.35, "band_gap_eV": 0.0, "states_at_fermi_level_per_eV_per_atom": 0.43, "unenhanced_sommerfeld_coefficient_mJ_per_K2_per_mol_of_atoms": 1.02, "density_g_per_cm3": 5.4, "volume_Å3_per_atom": 30.19, "magnetic_order": "none", "formation_energy_with_spin_orbit_eV_per_atom": -0.395, "band_gap_with_spin_orbit_eV": 0.0, "states_at_fermi_level_with_spin_orbit_per_eV_per_atom": 0.44, "dimensions_of_bonding": 3, "is_polar": false, "nearest_neighbours_Å": {"Zn–Zn": 2.59, "Zn–Sn": 2.71, "Ba–Zn": 3.47}, "neighbours": {"Ba1": "8 Zn at 3.63 Å and 4 Sn at 3.63 Å", "Ba2": "10 Zn (2 at 3.47, 4 at 3.49 and 4 at 3.72 Å) and 2 Sn at 3.68 Å", "Zn1": "2 Zn at 2.70 Å, 1 Sn at 2.73 Å and 6 Ba (2 at 3.47 and 4 at 3.63 Å)", "Zn2": "2 Zn at 2.59 and 2.70 Å, 1 Sn at 2.71 Å and 6 Ba (2 at 3.49, 2 at 3.63 and 2 at 3.72 Å)", "Sn": "3 Zn (2 at 2.71 and 1 at 2.73 Å) and 6 Ba (4 at 3.63 and 2 at 3.68 Å)"}, "lowest_mixture_of_other_formulas": [{"formula": "BaZn5", "space_group": "Cmcm", "share_of_atoms": 0.5, "formation_energy_eV_per_atom": -0.26, "structure_is_from": "the Materials Project"}, {"formula": "Ba2Sn", "space_group": "Pnma", "share_of_atoms": 0.25, "formation_energy_eV_per_atom": -0.769, "structure_is_from": "the Materials Project"}, {"formula": "BaZnSn", "space_group": "P6_3/mmc", "share_of_atoms": 0.25, "formation_energy_eV_per_atom": -0.636, "structure_is_from": "the Materials Project"}], "energy_above_that_mixture_meV_per_atom": 87}, "notes_on_the_results": {"notes": ["No lower state came from starting with parallel spins."]}, "run_times": {"relaxation_and_ground_state": ["The learned potential PET-MAD, first guess at the structure, which DFT may not use (12 atoms): 15 s on 4 vCPUs (AMD EPYC).", "r²SCAN single point, 4 runs (12 atoms): from 12 s (96 k-points, light settings) to 31 s (32 k-points, spin-polarised) on 4 vCPUs (AMD EPYC), summing to 93 s.", "r²SCAN single point (12 atoms, 243 k-points): 11 s on 16 vCPUs (AMD EPYC).", "r²SCAN relaxation, 2 runs (12 atoms): 15 s (243 k-points, 4 steps) and 16 s (128 k-points, 6 steps) on 16 vCPUs (AMD EPYC).", "r²SCAN single point with band energies (12 atoms, 147 k-points, bands at 110 k-points): 18 s on 16 vCPUs (AMD EPYC).", "r²SCAN single point with density of states (12 atoms, 54 k-points, 432-point k-mesh for the density of states): 14 s on 16 vCPUs (AMD EPYC).", "r²SCAN+SOC single point with density of states (12 atoms, 54 k-points, 432-point k-mesh for the density of states): 35 s on 16 vCPUs (AMD EPYC).", "Together these used 36 vCPU-minutes."]}}